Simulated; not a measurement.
{"formula": "AgZrF5", "space_group": "Immm", "property": "Seebeck coefficient against doping and temperature", "of": {"carriers": "electrons"}, "method": {"name": "Boltzmann equation at a constant relaxation time, on r²SCAN's bands with spin–orbit coupling", "program": "The DFT code and BoltzTraP2 26.3.1", "known_error": "In our only tests with gaps over 1 eV in r²SCAN, on three oxides and TiCoSb, whose gaps reach 2.2 eV, it fell short of all 14 measured coefficients, typically by a third."}, "notes": ["BoltzTraP2 interpolated the bands from 180 k-points that symmetry leaves distinct, and misses further points near the edges by about 2 meV.", "Each mass is that of one parabolic band with as many electrons and the same conductivity or Seebeck coefficient.", "The values without an axis are for grains of all orientations side by side.", "While one sign of carrier conducts, the coefficient depends on how the relaxation time changes with energy, and not on its length. The second set of values has scattering in proportion to the density of states, which in doped crystals missed measurements by more, nearly always falling short, and sometimes had the wrong sign.", "Doping only moves the Fermi level in the static crystal's bands, which is crude at 10²¹ per cm³. Phonon drag and polarons are left out, and whether the crystal can be so doped or so heated isn't calculated.", "The remaining notes are on the crystal's structure and ground state.", "r²SCAN puts Cu's and Ag's filled d levels too high, so such a compound's gap is typically 1 to 2 eV too narrow, and can close."], "values": {"net_doping_per_cm3": [1e+18, 1e+19, 1e+20, 1e+21], "seebeck_coefficient_microvolt_per_K": {"300 K": [-445, -252, -90, -71], "600 K": [-567, -372, -201, -130], "900 K": [-692, -495, -311, -185]}, "seebeck_coefficient_with_scattering_by_density_of_states_microvolt_per_K": {"300 K": [-395, -206, -54, 96], "600 K": [-491, -295, -113, 38], "900 K": [-571, -373, -182, -18]}, "seebeck_coefficient_by_axis_microvolt_per_K": {"a": {"300 K": [-445, -252, -103, -115], "600 K": [-613, -419, -259, -182], "900 K": [-760, -563, -377, -229]}, "b": {"300 K": [-445, -251, -81, -11], "600 K": [-538, -342, -159, -49], "900 K": [-627, -430, -241, -104]}, "c": {"300 K": [-446, -252, -88, -8], "600 K": [-544, -347, -165, -44], "900 K": [-628, -431, -241, -93]}}, "conductivity_over_relaxation_time_1e18_per_ohm_m_s": {"300 K": [0.04, 0.4, 3.8, 15], "600 K": [0.031, 0.31, 2.7, 14], "900 K": [0.02, 0.19, 1.8, 13]}, "conductivity_over_relaxation_time_by_axis_1e18_per_ohm_m_s": {"a": {"300 K": [0.039, 0.38, 3.7, 27], "600 K": [0.034, 0.34, 3.2, 26], "900 K": [0.029, 0.28, 2.8, 25]}, "b": {"300 K": [0.039, 0.39, 3.6, 8.2], "600 K": [0.028, 0.27, 2.2, 7.1], "900 K": [0.014, 0.14, 1.2, 5.8]}, "c": {"300 K": [0.044, 0.44, 4.2, 11], "600 K": [0.032, 0.31, 2.6, 9.0], "900 K": [0.016, 0.16, 1.4, 7.0]}}, "fermi_level_above_the_conduction_band_bottom_eV": {"300 K": [-0.07, 0.0, 0.1, 0.26], "600 K": [-0.21, -0.08, 0.05, 0.22], "900 K": [-0.4, -0.22, -0.04, 0.17]}, "conductivity_mass_in_electron_masses": {"300 K": [0.7, 0.7, 0.73, 1.8], "600 K": [0.9, 0.91, 1.0, 2.0], "900 K": [1.4, 1.4, 1.6, 2.2]}, "seebeck_mass_in_electron_masses": {"300 K": [0.69, 0.69, 0.69, 2.4], "600 K": [0.89, 0.9, 1.0, 2.5], "900 K": [1.5, 1.6, 1.7, 2.8]}, "highest_power_factor_over_relaxation_time_1e10_W_per_m_K2_s": {"300 K": 7.8, "600 K": 24, "900 K": 43}, "doping_at_that_power_factor_per_cm3": {"300 K": 1e+21, "600 K": 1e+21, "900 K": 1e+21}, "seebeck_coefficient_at_that_power_factor_microvolt_per_K": {"300 K": -71, "600 K": -130, "900 K": -185}, "with_a_coefficient_of_at_least_100_microvolt_per_K": {"highest_power_factor_over_relaxation_time_1e10_W_per_m_K2_s": {"300 K": 3.4}, "doping_at_that_power_factor_per_cm3": {"300 K": 4e+19}, "seebeck_coefficient_at_that_power_factor_microvolt_per_K": {"300 K": -139}}, "gap_of_these_bands_eV": 3.38}, "structure": {"cell": {"a": 4.164, "b": 6.968, "c": 8.608}, "sites": [["Ag", "2a", 0, 0, 0], ["Zr", "2c", 0.5, 0.5, 0], ["F", "2d", 0.5, 0, 0.5], ["F", "4h", 0, 0.2859, 0.5], ["F", "4i", 0, 0, 0.2701]], "relaxed_in": "r²SCAN", "starting_structure": "a calculated one from the Alexandria database"}, "ground_state": {"method": "r²SCAN", "program": "dft", "energy_above_hull_meV_per_atom": 90, "magnetic_order": "none"}, "notes_on_the_results": {"notes": ["The bands have a gap of 3.38 eV, against a gap of 3.44 eV without spin–orbit coupling.", "Within 0.3 eV of their bottom, the conduction bands have minima at Γ (one valley), at the zone-boundary point k = (0, 0.5, 0.5) (one valley, 0.24 eV higher) and at a point near k = (0, 0.2, 0.01) (2 valleys, 0.30 eV higher). Here k is in the reciprocal axes of the conventional cell. Valleys with a barrier of under 15 meV between them count as one.", "The highest power factor is sought among the dopings of 10¹⁷ to 10²¹ per cm³ that give the coefficient the carriers' own sign, and leave the Fermi level within 0.5 eV of the gap. At 300, 600 and 900 K it is still rising at one of those limits. At 300 K its coefficient is under 100 μV/K in size, so the carriers' own conduction of heat would leave a poor thermoelectric.", "The remaining notes are on the crystal's structure and ground state.", "The crystal's relaxation began in space group C2/c with 14 atoms in the primitive cell, and ended within 0.03 Å of the higher symmetry of space group Immm."]}, "run_times": {"this_property": ["r²SCAN+SOC single point with band energies, 2 runs (7 atoms, 80 k-points): 9 s (bands at 71 k-points) and 16 s (bands at 145 k-points) on 16 vCPUs (AMD EPYC).", "r²SCAN+SOC single point with band energies (7 atoms, 80 k-points, bands at 4 k-points): 13 s on 4 vCPUs (Intel Xeon).", "BoltzTraP2, band interpolation and Boltzmann transport (7 atoms, 7 bands, 180 irreducible k-points): 6 s on 4 vCPUs (AMD EPYC).", "BoltzTraP2, band interpolation and search for valleys (7 atoms, 7 bands, 180 irreducible k-points): 3 s on 4 vCPUs (AMD EPYC).", "Together these used 8.1 vCPU-minutes."]}}